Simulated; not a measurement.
{"formula": "Sr2ScPd7P3", "space_group": "I-4m2", "property": "electron–phonon coupling and superconductivity", "method": {"name": "Harmonic phonons and their coupling to the electrons by linear response in r²SCAN, without spin–orbit coupling, and then the isotropic Eliashberg equations, with an assumed μ* of 0.13, the conventional value (arXiv:cond-mat/9604124), which we take at the phonons' root mean square energy", "program": "dft", "known_error": "In our tests on 39 superconductors it gave 0.3 to 5.5 times the measured transition temperature, and typically 1.3 times, on 20 its λ was typically 1.5 times the value inferred from experiment, and a few metals that hardly superconduct, or don't, got transitions of up to 12 K."}, "notes": ["The mesh of phonons stands for a supercell 12 Å wide. The electrons' smearing of 0.4 eV, with which the phonons were calculated, can hide a weak charge-density wave. For the sums over the Fermi surface, the phonons and their coupling were interpolated onto a much denser mesh.", "A transition temperature of zero means that none was found down to 0.1 K."], "caution": "Some of these results are doubtful; see the notes after them.", "values": {"electron_phonon_coupling_lambda": 0.3, "lambda_by_the_element_that_moves": {"Sr": 0.04, "Sc": 0.01, "Pd": 0.18, "P": 0.06}, "three_lowest_branches_share_of_lambda_percent": 18, "most_strongly_coupled_share_of_the_zone_that_gives_half_of_lambda_percent": 45, "superconducting_temperature_K": 0.0, "superconducting_temperature_at_other_mu_star_K": {"0.10": 0, "0.16": 0}, "superconducting_temperature_anisotropic_K": 0.0, "sommerfeld_coefficient_with_phonon_enhancement_mJ_per_K2_per_mol_of_formula_units": 14, "states_of_both_spins_at_fermi_level_per_eV_per_atom": 0.35, "plasma_energy_eV": 3.1, "root_mean_square_fermi_speed_1e6_m_per_s": 0.43, "coupling_weighted_logarithmic_mean_phonon_energy_meV": 15, "coupling_weighted_root_mean_square_phonon_energy_meV": 20, "lambda_times_mean_square_phonon_energy_meV2": 120, "phonon_energy_below_which_half_of_lambda_lies_meV": 14, "highest_phonon_energy_meV": 41}, "structure": {"cell": {"a": 4.159, "c": 26.859}, "sites": [["Sr", "4e", 0, 0, 0.1648], ["Sc", "2a", 0, 0, 0], ["Pd", "2b", 0, 0, 0.5], ["Pd", "4e", 0, 0, 0.2916], ["Pd", "4f", 0, 0.5, 0.0701], ["Pd", "4f", 0, 0.5, 0.5712], ["P", "2c", 0, 0.5, 0.25], ["P", "4e", 0, 0, 0.3815]], "relaxed_in": "r²SCAN", "starting_structure": "a calculated one, made by putting other elements into a structure from the Materials Project or the Crystallography Open Database and relaxing it with the learned potential PET-OMat"}, "ground_state": {"method": "r²SCAN", "program": "dft", "energy_above_hull_meV_per_atom": 15, "magnetic_order": "none"}, "notes_on_the_results": {"notes": ["With an eighth of the points on the mesh for the Fermi surface, λ comes out within 1%. The full mesh's density of states is within 3% of the converged one. The phonons' own mesh wasn't refined. The phonons were calculated directly at none of the wavevectors that would double the primitive cell, so an instability there could be missed."]}, "run_times": {"this_property": ["r²SCAN single point, 2 runs (13 atoms): 12 s (49 k-points) and 42 s (400 k-points) on 4 vCPUs (Intel Xeon).", "r²SCAN relaxation (13 atoms, 243 k-points, 3 steps): 7 s on 16 vCPUs (AMD EPYC).", "r²SCAN DFPT electron–phonon coupling with its ground state, Boltzmann resistivity and Eliashberg equations (13 atoms, 243 k-points, 9-point q-mesh, 4,608-point fine k- and q-mesh): 73 min on 60 vCPUs (Intel Xeon).", "Together these used 73 vCPU-hours."]}}